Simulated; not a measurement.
{"film": "amorphous In–Ga oxide (In:Ga = 1:1)", "defect": "one added H", "series": "Added H atoms in amorphous In–Ga oxide (In:Ga = 1:1), from site to site", "method": "Plane-wave PAW DFT in our DFT code, at the one k-point (¼, ¼, ¼) and at the film's own fixed lattice. r²SCAN found the structures, with the middle of a smooth cutoff at 330 eV in the searches and then at 540 eV. HSE06, DD-PBE0 and HISS are single points at those structures, at 510 eV. DD-PBE0 has 1/ε∞ = 0.275 of exact exchange, by the film's calculated ε∞, and HISS is a double range-separated hybrid. An even number of electrons was relaxed without spin, and then tested for a lower magnetic state in r²SCAN, but in the hybrids only at saddles with a narrow gap. \"HSE06, relaxed\" is no single point, but has each structure converged again in HSE06. At each charge DFT relaxed starting structures about the site, and for a full shell that stayed there a learned potential proposed more. The lowest form at the site was taken, which needn't be the lowest in the cell. Where hops were searched, it then settled, step by step, into any lower minimum that it reaches with its electrons kept, either over less than 0.2 eV or, if that minimum is no hop away, by a way no higher than its lowest hop. Values are for the settled form unless they say otherwise. H was searched throughout one sphere, of radius 3.5 Å about an O, so its forms lie at different places. At +1 it's a hydroxyl. At −1 it was searched as H⁻ on metal, and separately as a hydroxyl beside two electrons that metals trap within 4.2 Å of the H, and a level takes the lower of those in each method unless it says otherwise. That second search mostly began by drawing two metals together as the O between them made way. It had no learned potential, hops or settling, so how fast its form arises is unknown, and charge 0 wasn't started from it. A hop moves an O or H by over 1.5 Å to another site, or changes what an H is bonded to. It keeps any trapped electrons at every minimum and saddle on its way, and in r²SCAN has a barrier back of at least 0.15 eV. Its barrier is r²SCAN's highest saddle over the start, with no zero-point energy or correction for images. Where it has several, those within 0.1 eV of that one were tested too, and some lower ones, as where its prefactor is large. Its rate adds the waiting time over any of them that lengthens the wait by a quarter or more in some method. An untested one may still be the slowest. A rate is along that one way, and counts no time in any minimum but the start. A hop's end may fall further. A single hop may be undone, so these aren't the activation energies of diffusion. Climbing-image nudged elastic bands (NEBs) ran towards the likeliest neighbouring minima. A saddle was sought at each hump, and any that converged was relaxed down both sides, until saddles, or NEBs with no hump, joined the two ends, or a few rounds had run. The lowest hops found are given, with each sort of end in turn. Rates are from harmonic transition-state theory with quantum modes and no thermal expansion, times Skodje and Truhlar's tunnelling factor for a parabolic barrier. A prefactor is one saddle's rate divided by exp(−barrier/kT), so it includes the zero-point energy, which the barrier leaves out. Every method's rate has r²SCAN's prefactor, in which any other mode within 15 cm⁻¹ of zero counts as 15. The modes are the whole cell's, at the lower cutoff. Structures and charges are r²SCAN's. In, Ga and Zn count as bonded to O within 2.65, 2.35 and 2.5 Å, and to H within 2.45, 2.2 and 2.25. A bond to O is broken or made if it passes that by 0.15 Å on both sides. Coordinates are in Å from the O, the vacant site, the H or the middle of two H.", "film's_making": "The film is modelled by 8 cubic, periodic and stoichiometric cells of 180 atoms, with no surface and no hydrogen of their own. A learned potential cooled each from a melt, at 10 K/ps from 1,900 to 700 K, at no pressure. r²SCAN relaxed the cells to zero pressure, though a cube keeps a shear stress of about 1 GPa, and aged them: it put a vacancy (neutral, and +2) or a proton at each O, or a hydride beside each metal atom, relaxed, undid that and relaxed again, and kept any form that was over 0.04 eV lower with no O–O or metal–metal bond. A wider search can still find lower ones. A sputtered or ALD film isn't made so, and its structure may differ.", "known_errors": "At 34 sites r²SCAN's search was repeated with twice the effort and another seed. Of their 50 lowest barriers, 37 stayed within 0.05 eV. The rest moved by a median of 24%, and three several-fold, mostly as the defect began in another form. At the full cutoff and with opposite finite differences, 12 hops' r²SCAN prefactors moved by 0.08 of a decade (root mean square; 20%), but the harmonic approximation itself wasn't tested. Converged again in cells eight times as large, in r²SCAN at the lower cutoff, 61 barriers moved by 0.10 eV (root mean square; 12% of their mean), and most where the defect rearranges the film widely. Nine more had saddles whose filled level lay over r²SCAN's conduction edge or within 0.3 eV of it, and at least four of those ionised. Even with their electrons kept at the defect, the nine fell by 25% on average (17% in HSE06 at those structures), and two by over 75%. At the same structures, 31 r²SCAN barriers differed in VASP by 0.05 eV (root mean square; 6%). Against the RPA at the same structures, 36 barriers of defects with H were on average 12% lower in r²SCAN, and 7 to 8% in HSE06 and DD-PBE0, while HISS's scattered by 12%. For 24 of bare vacancies, the root mean square difference was 5% in HSE06 and DD-PBE0, 10% in r²SCAN and 14% in HISS. ", "lab_check": "We found no measurement of single hops in a film, or of H⁻'s, so only H⁺'s long-range diffusion was tested. For H⁺ in crystalline In₂O₃, HSE06's diffusivity at 450 °C was 6 times the measured one, within our bar of 30 times, but its activation energy was 44% (0.21 eV) too high, which misses our bar of 25%. In amorphous InGaZnO₄, HSE06's diffusivity (a geometric mean of eight cells) was off from four measured ones by a factor of 12 (from the logarithms' root mean square), within the bar of 30, being about 12 times too low at 100 °C and 19 times too high at 400. Its activation energy was 54% (0.44 eV) over the slope through those four, which misses the bar of 25%, and the other methods' were 46 to 68% over. The search was widened after the first comparison, in which HSE06 had a factor of 14 and 61%. The four are from one study, by way of a later paper's figure, of films rich in H whose ratio we took to be 1:1:1, and don't lie on one line: deuterium's slope up to 200 °C is 0.89 eV, and H's from 300 °C is 1.29. In crystalline ZnO, where we set no bar as measured slopes disagree, HSE06's diffusivity at 300 °C was about 85 times two measured ones, which traps may lower. Models of films' anneals and transistors' drift that were built on like calculations have missed their tests against measurements.", "cell": {"atoms": "In36 Ga36 O108", "side_Å": 13.2, "film's_density_g/cm³": 6.02}, "site": "cell 3, site 88, an O that was chosen at random, apart from its cell's others", "charges": [{"charge": "+1", "start": {"hydrogen_is": "a hydroxyl", "hydrogen": [{"nearest_O_Å": 0.989, "next_O_Å": 1.72, "between_those_O_Å": 2.65, "nearest_O's_metals": "In at 2.15 Å (6 O), Ga at 2.28 Å (5 O), In at 2.39 Å (6 O)", "Bader_charge_e": 0.61}]}, "search": "29 relaxations at neighbouring places, 63 NEBs and 76 saddles", "hops": [{"hop": "the proton moves to another O", "saddles_on_the_way": 3, "H_moves_Å": [1.13], "film's_change": {"furthest_move": "In by 1.61 Å", "move_over_0.5_Å": "5 In, 3 Ga and 3 O", "bonds_broken": "7 In–O and 3 Ga–O", "bonds_made": "10 In–O and 1 Ga–O"}, "saddle": {"its_unstable_mode_moves_most": "H", "hydrogen": [{"nearest_O_Å": 1.213, "next_O_Å": 1.23, "between_those_O_Å": 2.36, "nearest_O's_metals": "Ga at 1.87 Å (4 O), In at 2.22 Å (5 O), In at 2.28 Å (6 O)", "Bader_charge_e": 0.61}], "atoms_within_3.5_Å_of_the_moving_H_xyz": "H 0.00 0.00 0.00; O 1.05 -0.56 0.24; O -0.97 0.17 -0.73; In 0.61 -0.87 -1.91; O -0.52 0.38 2.45; In -0.02 -1.74 1.87; Ga 2.46 0.57 0.73; Ga -1.57 1.95 -1.00; O -1.32 -2.41 0.36; O 1.88 2.17 -0.02; In -2.75 -0.94 -0.15; O -1.10 2.72 0.61; Ga -1.82 1.63 1.97; O 1.85 0.82 -2.62; O -3.11 0.39 1.41", "imaginary_wavenumber_cm⁻¹": 908}, "end": {"hydrogen_is": "a hydroxyl", "hydrogen": [{"nearest_O_Å": 0.987, "next_O_Å": 1.83, "between_those_O_Å": 2.56, "nearest_O's_metals": "Ga at 1.91 Å (4 O), In at 2.29 Å (5 O), In at 2.37 Å (6 O)", "Bader_charge_e": 0.61}]}, "end_over_the_start_eV": {"r²SCAN": 0.71, "HSE06": 0.78, "DD-PBE0": 0.78, "HISS": 0.74, "HSE06, relaxed": 0.77}, "barrier_eV": {"r²SCAN": 0.89, "HSE06": 0.98, "DD-PBE0": 0.99, "HISS": 1.0, "HSE06, relaxed": 0.97}, "barrier's_range_across_methods": {"eV": 0.11, "percent_of_their_mean": 11}, "zero-point_change_eV": -0.14, "other_saddles_that_slow_it": [{"over_r²SCAN's_highest_eV": {"r²SCAN": -0.25, "HSE06": -0.17, "DD-PBE0": -0.16, "HISS": -0.09}, "imaginary_wavenumber_cm⁻¹": 52, "zero-point_change_eV": -0.06, "prefactor_THz": {"100 °C": 430.0, "250 °C": 390.0, "400 °C": 380.0}}], "rates": {"100 °C": {"prefactor_THz": 3300.0, "log10_of_the_rate_per_second": {"r²SCAN": 3.4, "HSE06": 2.3, "DD-PBE0": 2.1, "HISS": 1.8, "HSE06, relaxed": 2.4}, "range_in_decades": 1.6, "H's_rate_over_D's": 3.3}, "250 °C": {"prefactor_THz": 1100.0, "log10_of_the_rate_per_second": {"r²SCAN": 6.4, "HSE06": 5.6, "DD-PBE0": 5.5, "HISS": 5.3, "HSE06, relaxed": 5.7}, "range_in_decades": 1.2, "H's_rate_over_D's": 2.5}, "400 °C": {"prefactor_THz": 660.0, "log10_of_the_rate_per_second": {"r²SCAN": 8.1, "HSE06": 7.4, "DD-PBE0": 7.4, "HISS": 7.2, "HSE06, relaxed": 7.5}, "range_in_decades": 0.9, "H's_rate_over_D's": 2.1}}, "notes": ["Its rates, and H's over D's (in r²SCAN), count the other saddle given too, while the barrier and the prefactor beside them are those of r²SCAN's highest alone. A height over it is from single points at both saddles, as the search left them, with spin tested only at a narrow gap. Relaxed HSE06 takes HSE06's."]}, {"hop": "the proton moves to another O", "saddles_on_the_way": 3, "H_moves_Å": [1.72], "film's_change": {"furthest_move": "In by 1.52 Å", "move_over_0.5_Å": "5 In, 2 Ga and 3 O", "bonds_broken": "7 In–O and 2 Ga–O", "bonds_made": "9 In–O and 1 Ga–O"}, "saddle": {"its_unstable_mode_moves_most": "H", "hydrogen": [{"nearest_O_Å": 1.172, "next_O_Å": 1.33, "between_those_O_Å": 2.48, "nearest_O's_metals": "Ga at 1.91 Å (4 O), Ga at 1.97 Å (4 O), In at 2.44 Å (6 O)", "Bader_charge_e": 0.62}], "atoms_within_3.5_Å_of_the_moving_H_xyz": "H 0.00 0.00 0.00; O 0.04 0.06 1.17; O -0.43 -0.15 -1.25; Ga -1.44 1.36 1.14; O 1.95 -1.34 -0.52; O -0.70 2.45 -0.18; In 0.61 -2.31 0.97; Ga -1.08 1.57 -1.75; O -2.63 -0.01 0.71; In -2.25 -1.32 -0.88; Ga 1.32 0.78 2.40; In 1.07 -1.29 -2.44; O -0.78 -2.82 -0.51; O 2.34 1.66 -0.78; Ga 3.01 0.08 -0.04; O 2.90 0.10 1.82; O 1.12 2.58 2.07", "imaginary_wavenumber_cm⁻¹": 886}, "end": {"hydrogen_is": "a hydroxyl", "hydrogen": [{"nearest_O_Å": 0.985, "next_O_Å": 2.13, "between_those_O_Å": 2.93, "nearest_O's_metals": "Ga at 1.94 Å (4 O), Ga at 1.99 Å (4 O), In at 2.56 Å (6 O)", "Bader_charge_e": 0.61}]}, "end_over_the_start_eV": {"r²SCAN": 0.96, "HSE06": 1.09, "DD-PBE0": 1.09, "HISS": 1.12, "HSE06, relaxed": 1.06}, "barrier_eV": {"r²SCAN": 1.15, "HSE06": 1.33, "DD-PBE0": 1.35, "HISS": 1.47, "HSE06, relaxed": 1.31}, "barrier's_range_across_methods": {"eV": 0.33, "percent_of_their_mean": 25}, "zero-point_change_eV": -0.17, "rates": {"100 °C": {"prefactor_THz": 9400.0, "log10_of_the_rate_per_second": {"r²SCAN": 0.5, "HSE06": -2.0, "DD-PBE0": -2.3, "HISS": -3.9, "HSE06, relaxed": -1.7}, "range_in_decades": 4.4, "H's_rate_over_D's": 2.7}, "250 °C": {"prefactor_THz": 3200.0, "log10_of_the_rate_per_second": {"r²SCAN": 4.4, "HSE06": 2.7, "DD-PBE0": 2.5, "HISS": 1.3, "HSE06, relaxed": 2.9}, "range_in_decades": 3.1, "H's_rate_over_D's": 2.2}, "400 °C": {"prefactor_THz": 1800.0, "log10_of_the_rate_per_second": {"r²SCAN": 6.7, "HSE06": 5.3, "DD-PBE0": 5.1, "HISS": 4.2, "HSE06, relaxed": 5.5}, "range_in_decades": 2.4, "H's_rate_over_D's": 1.9}}, "notes": ["Its prefactor is unusually large, as the modes are much softer at the saddle. The harmonic rate may be too high, or another of its saddles may limit it."]}, {"hop": "the proton moves to another O", "saddles_on_the_way": 3, "H_moves_Å": [2.07], "film's_change": {"furthest_move": "In by 1.62 Å", "move_over_0.5_Å": "5 In, 2 Ga and 4 O", "bonds_broken": "8 In–O and 2 Ga–O", "bonds_made": "10 In–O and 1 Ga–O"}, "saddle": {"its_unstable_mode_moves_most": "H", "hydrogen": [{"nearest_O_Å": 1.203, "next_O_Å": 1.29, "between_those_O_Å": 2.36, "nearest_O's_metals": "Ga at 1.89 Å (5 O), Ga at 1.92 Å (4 O), In at 2.64 Å (6 O)", "Bader_charge_e": 0.6}], "atoms_within_3.5_Å_of_the_moving_H_xyz": "H 0.00 0.00 0.00; O -0.27 1.09 0.43; O -0.35 -0.88 -0.87; Ga -1.12 0.98 -1.26; Ga -1.17 0.33 1.94; O 0.18 -0.86 2.38; O 2.62 0.95 -0.11; O 2.05 -2.01 0.12; O -2.46 -0.87 1.33; In -2.07 -2.05 -0.35; In 1.19 -2.04 -1.82; O -0.39 0.98 -2.94; O -2.87 0.43 -1.30; Ga 3.18 -0.67 0.62; In 1.81 2.65 0.86; In 0.72 -2.90 1.63", "imaginary_wavenumber_cm⁻¹": 1174}, "end": {"hydrogen_is": "a hydroxyl", "hydrogen": [{"nearest_O_Å": 0.98, "next_O_Å": 2.02, "between_those_O_Å": 2.92, "nearest_O's_metals": "Ga at 1.90 Å (4 O), Ga at 1.97 Å (4 O)", "Bader_charge_e": 0.6}]}, "end_over_the_start_eV": {"r²SCAN": 0.91, "HSE06": 0.98, "DD-PBE0": 0.98, "HISS": 0.97, "HSE06, relaxed": 0.96}, "barrier_eV": {"r²SCAN": 1.48, "HSE06": 1.62, "DD-PBE0": 1.66, "HISS": 1.78, "HSE06, relaxed": 1.6}, "barrier's_range_across_methods": {"eV": 0.3, "percent_of_their_mean": 18}, "zero-point_change_eV": -0.16, "rates": {"100 °C": {"prefactor_THz": 29000.0, "log10_of_the_rate_per_second": {"r²SCAN": -3.5, "HSE06": -5.5, "DD-PBE0": -5.9, "HISS": -7.6, "HSE06, relaxed": -5.1}, "range_in_decades": 4.1, "H's_rate_over_D's": 5.6}, "250 °C": {"prefactor_THz": 6200.0, "log10_of_the_rate_per_second": {"r²SCAN": 1.5, "HSE06": 0.1, "DD-PBE0": -0.2, "HISS": -1.4, "HSE06, relaxed": 0.4}, "range_in_decades": 2.9, "H's_rate_over_D's": 3.0}, "400 °C": {"prefactor_THz": 3100.0, "log10_of_the_rate_per_second": {"r²SCAN": 4.4, "HSE06": 3.3, "DD-PBE0": 3.1, "HISS": 2.1, "HSE06, relaxed": 3.5}, "range_in_decades": 2.3, "H's_rate_over_D's": 2.4}}, "notes": ["Its prefactor is unusually large, as the modes are much softer at the saddle. The harmonic rate may be too high, or another of its saddles may limit it."]}], "notes": ["The search ended while the defect was still finding lower forms, so few of this one's hops were tried."]}, {"charge": "−1", "start": {"hydrogen_is": "H on metal", "hydrogen": [{"nearest_O_Å": 2.313, "its_metals": "Ga at 1.64 Å (4 O), In at 1.80 Å (5 O)", "Bader_charge_e": -0.45}]}, "search": "22 relaxations at neighbouring places, 12 NEBs and 17 saddles", "ionising": "It can give electrons to the conduction band, as it becomes a hydroxyl. In r²SCAN the lowest such way found has its top 0.97 eV over the start. That is only an upper bound, and has no rate, since the band lies well over its true edge at this k-point.", "hops": [{"hop": "H moves among the metals", "saddles_on_the_way": 1, "H_moves_Å": [2.56], "film's_change": {"furthest_move": "O by 0.98 Å", "move_over_0.5_Å": "1 O and 1 In", "bonds_broken": "2 In–O and 1 Ga–O", "bonds_made": "2 In–O"}, "saddle": {"its_unstable_mode_moves_most": "H", "hydrogen": [{"nearest_O_Å": 2.389, "its_metals": "Ga at 1.59 Å (4 O)", "Bader_charge_e": -0.39}], "atoms_within_3.5_Å_of_the_moving_H_xyz": "H 0.00 0.00 0.00; Ga 0.85 -1.33 -0.18; O 0.57 -1.25 1.95; O 1.14 -0.93 -2.01; Ga 0.88 0.60 2.25; O 0.45 2.23 1.43; O -2.23 0.65 -1.43; O -2.48 0.53 1.31; In -2.69 -0.96 -0.26; O 0.03 -2.96 -0.91; O 0.21 2.35 -2.15; In 1.96 0.86 -2.39; O 2.19 -2.60 0.33; O 3.43 -0.30 -0.45", "imaginary_wavenumber_cm⁻¹": 192}, "end": {"hydrogen_is": "H on metal", "hydrogen": [{"nearest_O_Å": 2.332, "its_metals": "Ga at 1.70 Å (4 O), Ga at 1.84 Å (4 O)", "Bader_charge_e": -0.49}]}, "end_over_the_start_eV": {"r²SCAN": 0.18, "HSE06": 0.16, "DD-PBE0": 0.17, "HISS": 0.22, "HSE06, relaxed": 0.17}, "barrier_eV": {"r²SCAN": 0.51, "HSE06": 0.56, "DD-PBE0": 0.58, "HISS": 0.69, "HSE06, relaxed": 0.56}, "barrier's_range_across_methods": {"eV": 0.17, "percent_of_their_mean": 30}, "zero-point_change_eV": -0.07, "rates": {"100 °C": {"prefactor_THz": 120.0, "log10_of_the_rate_per_second": {"r²SCAN": 7.2, "HSE06": 6.5, "DD-PBE0": 6.2, "HISS": 4.8, "HSE06, relaxed": 6.5}, "range_in_decades": 2.3, "H's_rate_over_D's": 1.4}, "250 °C": {"prefactor_THz": 89.0, "log10_of_the_rate_per_second": {"r²SCAN": 9.0, "HSE06": 8.5, "DD-PBE0": 8.4, "HISS": 7.3, "HSE06, relaxed": 8.5}, "range_in_decades": 1.7, "H's_rate_over_D's": 1.3}, "400 °C": {"prefactor_THz": 77.0, "log10_of_the_rate_per_second": {"r²SCAN": 10.0, "HSE06": 9.7, "DD-PBE0": 9.5, "HISS": 8.8, "HSE06, relaxed": 9.7}, "range_in_decades": 1.3, "H's_rate_over_D's": 1.3}}}]}], "note_on_the_runs": "A run of rough relaxations has up to four, with the time of all and the steps of the longest.", "run_times": ["rough r²SCAN relaxations of a search, in our DFT code, 14 runs (181 atoms): 144 to 591 s each on 8 vCPUs (AMD EPYC, Intel Xeon).", "rough r²SCAN bands, with their saddles and descents, in our DFT code, 75 runs (181 atoms): 150 to 2,680 s each on 8 vCPUs (AMD EPYC, Intel Xeon).", "r²SCAN saddle search and single point, in our DFT code, 5 runs (181 atoms): 319 to 587 s each on 8 vCPUs (AMD EPYC).", "single points in HSE06, DD-PBE0, HISS, with the search for lower states, in our DFT code, 8 runs (181 atoms): 46 to 56 s each on one H200.", "HSE06 saddle search and single point, in our DFT code, 4 runs (181 atoms): 30 to 46 s each on one H200.", "r²SCAN relaxation and single point, in our DFT code, 4 runs (181 atoms): 237 to 301 s each on 8 vCPUs (AMD EPYC).", "HSE06 relaxation and single point, in our DFT code, 4 runs (181 atoms): 20 to 28 s each on one H200.", "the whole cell's rough r²SCAN force constants, by finite differences, in our DFT code, 2 runs (181 atoms): 201 to 204 s each on one H100.", "the whole cell's rough r²SCAN force constants, by finite differences, in our DFT code, 5 runs (181 atoms): 189 to 224 s each on one H200.", "single points in r²SCAN, HSE06, DD-PBE0, HISS, with the search for lower states, in our DFT code, 2 runs (181 atoms): 42 to 48 s each on one H100."]}